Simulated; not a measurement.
{"formula": "C14H12N6O6Zn", "space_group": "P2_1/c", "property": "relaxed structure and formation energy", "method": {"name": "r²SCAN+rVV10", "program": "dft", "known_error": "On molecular and organic crystals with hydrogen in our tests, none with a Hubbard U, it put 14 formation energies 0.1 eV per atom below their measured enthalpies, and made volumes 5% too small, on average. Its competing phases and elements may have used any of our builds. Put on one zero, their energies agreed within 0.13 meV per atom in nine of ten, but about one magnetic run in fifty ended in another state."}, "notes": ["The hull is built from a list of measured and predicted phases of these elements, in the same method. Most of those were relaxed by a learned potential and then loosely by DFT, which in a few left the potential's cell as it was.", "The formation energy leaves out zero-point energy, which matters with so much hydrogen, and in our tests those of compounds rich in N–H bonds lay 0.06 to 0.19 eV per atom below their measured enthalpies.", "The cohesive energy is relative to free atoms, and not to free molecules.", "An organic compound can lie far above the hull and still keep, since its bonds change only over high barriers.", "The groups are judged by their atoms' distances, and leave out bonds to metals.", "A label such as C1 counts that element's sites, in the structure's order.", "The formation energy is relative to hcp Zn, graphite, O₂ molecules, N₂ molecules and H₂ molecules.", "Our list of phases has no other structure of this formula, so none was compared.", "In a crystal of molecules, the gap in r²SCAN+rVV10 was typically 35 to 45% narrower than by G₀W₀ in our tests."], "values": {"formation_energy_eV_per_atom": -0.362, "energy_above_hull_meV_per_atom": 199, "cohesive_energy_eV_per_atom": 5.07, "band_gap_eV": 2.37, "gap_is_direct": false, "least_direct_gap_eV": 2.39, "density_g_per_cm3": 2.02, "volume_Å3_per_atom": 8.98, "magnetic_order": "none", "covalent_groups_of_non_metals_per_formula_unit": {"C7H4N3O2": 2, "H2O": 2}, "dimensions_of_bonding": 0, "is_polar": false, "nearest_neighbours_Å": {"O–H": 0.98, "N–H": 1.03, "C–H": 1.08, "C–O": 1.24, "C–N": 1.31, "C–C": 1.38, "Zn–N": 2.08}, "neighbours": {"Zn": "2 N at 2.08 Å and 4 O (2 at 2.10 and 2 at 2.14 Å) [ZnN₂O₄ octahedron, angles 81 to 99°]", "C1 and C7": "1 O at 1.24 to 1.31 Å, 1 N at 1.31 to 1.36 Å and 1 C at 1.45 to 1.46 Å", "C2": "1 H at 1.08 Å, 1 N at 1.33 Å and 1 C at 1.40 Å (N–C–C 123°)", "C3": "1 N at 1.35 Å and 2 C at 1.39 and 1.46 Å", "C4 and C6": "1 H at 1.08 Å and 2 C at 1.38 to 1.40 Å (C–C–C 118 to 119°)", "C5": "3 C (1 at 1.39, 1 at 1.40 and 1 at 1.45 Å)", "O1": "2 H at 0.98 Å (109° apart) and 1 Zn at 2.14 Å", "O2": "1 C at 1.31 Å and 1 Zn at 2.10 Å (C–O–Zn 111°)", "O3": "1 C at 1.24 Å", "N1": "2 C at 1.33 and 1.35 Å (118° apart) and 1 Zn at 2.08 Å", "N2": "1 C at 1.31 Å and 1 N at 1.37 Å (C–N–N 118°)", "N3": "1 H at 1.03 Å, 1 C at 1.36 Å and 1 N at 1.37 Å (C–N–N 128°)", "H1": "1 O at 0.98 Å, facing 1 O at 1.74 Å (O–H···O 171°)", "H2": "1 O at 0.98 Å, facing 1 O at 1.75 Å (O–H···O 173°)", "H3, H4 and H6": "1 C at 1.08 Å", "H5": "1 N at 1.03 Å, facing 1 O at 1.80 Å (N–H···O 168°)"}, "lowest_mixture_of_other_formulas": [{"formula": "NH4CH2O2N", "space_group": "Ibam", "share_of_atoms": 0.423, "formation_energy_eV_per_atom": -0.731, "structure_is_from": "the Materials Project"}, {"formula": "C", "share_of_atoms": 0.256}, {"formula": "C3H6N6", "space_group": "P2_1/c", "share_of_atoms": 0.192, "formation_energy_eV_per_atom": -0.23}, {"formula": "ZnCO3", "space_group": "R-3c", "share_of_atoms": 0.128, "formation_energy_eV_per_atom": -1.623, "structure_is_from": "the Materials Project"}], "energy_above_that_mixture_meV_per_atom": 199}, "structure": {"cell": {"a": 12.736, "b": 5.283, "c": 10.57, "beta": 99.91}, "sites": [["Zn", "2a", 0, 0, 0], ["C", "4e", 0.1856, 0.2447, 0.9446], ["C", "4e", 0.1915, 0.7046, 0.157], ["C", "4e", 0.2259, 0.0465, 0.036], ["C", "4e", 0.3001, 0.6635, 0.2004], ["C", "4e", 0.3354, 0.0223, 0.0777], ["C", "4e", 0.3731, 0.6753, 0.6608], ["C", "4e", 0.4061, 0.2102, 0.0369], ["O", "4e", -0.0066, 0.2404, 0.654], ["O", "4e", 0.0828, 0.2352, 0.4062], ["O", "4e", 0.4972, 0.7251, 0.4183], ["N", "4e", 0.155, 0.6093, 0.5769], ["N", "4e", 0.251, 0.1001, 0.4007], ["N", "4e", 0.3574, 0.1252, 0.447], ["H", "4e", 0.0313, 0.2385, 0.7431], ["H", "4e", 0.0398, 0.574, 0.8663], ["H", "4e", 0.1322, 0.5837, 0.1881], ["H", "4e", 0.3257, 0.509, 0.2658], ["H", "4e", 0.4041, -0.0205, 0.4233], ["H", "4e", 0.4578, 0.6974, 0.6938]], "relaxed_in": "r²SCAN+rVV10", "before_relaxation": {"source": "a measured one from the Crystallography Open Database", "space_group": "P2_1/c", "cell": {"a": 12.805, "b": 5.39, "c": 10.848, "beta": 100.58}, "sites": [["Zn", "2a", 0, 0, 0], ["C", "4e", 0.1845, 0.2393, 0.9438], ["C", "4e", 0.1945, 0.7171, 0.1572], ["C", "4e", 0.2264, 0.0491, 0.0356], ["C", "4e", 0.3029, 0.6827, 0.2008], ["C", "4e", 0.3355, 0.0302, 0.0779], ["C", "4e", 0.3743, 0.6599, 0.6618], ["C", "4e", 0.4048, 0.2153, 0.0363], ["O", "4e", 0.0003, 0.2295, 0.6487], ["O", "4e", 0.0811, 0.2484, 0.4046], ["O", "4e", 0.4985, 0.7312, 0.4199], ["N", "4e", 0.1562, 0.6044, 0.5763], ["N", "4e", 0.2471, 0.1061, 0.4009], ["N", "4e", 0.3553, 0.1266, 0.4489], ["H", "4e", 0.025, 0.234, 0.721], ["H", "4e", 0.027, 0.597, 0.865], ["H", "4e", 0.1468, 0.611, 0.1857], ["H", "4e", 0.3266, 0.5539, 0.2559], ["H", "4e", 0.3958, 0.0247, 0.4188], ["H", "4e", 0.4468, 0.6789, 0.6905]]}}, "measured": ["Measured at an unlisted temperature: a = 12.805 Å, b = 5.390 Å, c = 10.848 Å and β = 100.58° (Jin et al., CrystEngComm, 2012; COD 7214918). The relaxed volume is 4.8% smaller. In the measured cell, the relaxed fractional coordinates put every atom but H within 0.13 Å of its measured place, and every H within 0.27 Å. A measured place of H is often rough, above all where it was found with X-rays, which hardly see H and put it too near the atom that it is bonded to."], "notes_on_the_results": {"notes": ["DFT reaches this structure both by itself and after a learned potential has taken the relaxation's first steps. No distortion of lower symmetry was looked for, except any that an order of spins or orbitals brings, so the crystal may be unstable against one.", "The strongest bonds, judged by their lengths, form separate ZnC₁₄O₆N₆H₁₂ groups, and the shortest contact between those is O–H at 1.74 Å. Between atoms other than H it is O–O at 2.72 Å.", "No moments survive from a start with parallel spins.", "The band gap is indirect, from the zone-boundary point k = (0, 0.5, 0.5) to the zone-boundary point k = (0.5, 0.5, −0.5). At their nearest, the two edges' k-points lie 0.25 Å⁻¹ apart. The least direct gap lies at a point near k = (0, 0.43, 0). Here k is in the reciprocal axes of the conventional cell."]}, "run_times": {"relaxation_and_ground_state": ["The learned potential PET-MAD, first guess at the structure, which DFT may not use (78 atoms): 30 s on 4 vCPUs (AMD EPYC).", "r²SCAN+rVV10 single point, 2 runs (78 atoms, spin-polarised): 15 s (16 k-points) and 21 s (12 k-points) on 16 vCPUs (Intel Xeon).", "r²SCAN+rVV10 relaxation, 4 runs (78 atoms): from 18 s (12 k-points, 6 steps) to 42 s (12 k-points, 12 steps) on 16 vCPUs (Intel Xeon), summing to 2.0 min.", "r²SCAN+rVV10 single point with band energies, 3 runs (78 atoms, 16 k-points): from 16 s (bands at 19 k-points) to 25 s (bands at 48 k-points) on 16 vCPUs (Intel Xeon), summing to 61 s.", "Together these used 60 vCPU-minutes."]}}